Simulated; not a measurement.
{"formula": "RbHg2VBr8", "space_group": "P-1", "property": "relaxed structure and formation energy", "method": {"name": "r²SCAN+rVV10", "program": "dft"}, "notes": ["A learned potential took the relaxation's first steps, and DFT finished it. No distortion of lower symmetry was looked for, except any that an order of spins or orbitals brings, so the crystal may be unstable against one.", "The values with spin–orbit coupling rest on a further run, with no atom moved and the spins started along c. All the others leave it out.", "The hull is built from a list of measured and predicted phases of these elements, in the same method. Most of those were relaxed by a learned potential and then loosely by DFT, which in a few left the potential's cell as it was.", "In our tests the cohesive energies of 22 transition metals missed by 0.4 eV per atom on average, and a compound carries its elements' errors in proportion.", "A label such as Br1 counts that element's sites, in the structure's order.", "Our list of phases has no other structure of this formula, so none was compared.", "Its gap is called direct or indirect in the zone of the magnetic cell, which is twice as large as the crystal's primitive cell and folds its bands.", "Without a U, the gap in r²SCAN+rVV10 of a compound with moments on an open d shell can be several times too narrow.", "r²SCAN+rVV10 can choose the wrong magnetic order, or give one to a crystal that really has none."], "caution": "Some of these results are doubtful; see the notes after them.", "values": {"formation_energy_eV_per_atom": -0.967, "energy_above_hull_meV_per_atom": 42, "cohesive_energy_eV_per_atom": 2.56, "band_gap_eV": 0.89, "gap_is_direct": false, "least_direct_gap_eV": 0.91, "density_g_per_cm3": 5.15, "volume_Å3_per_atom": 31.64, "magnetic_order": "antiferromagnetic", "kind_of_order_is_decided_in_this_method": true, "net_moment_μB_per_formula_unit": 0.0, "formation_energy_with_spin_orbit_eV_per_atom": -0.962, "band_gap_with_spin_orbit_eV": 0.89, "dimensions_of_bonding": 3, "is_polar": false, "nearest_neighbours_Å": {"V–Br": 2.48, "Hg–Br": 2.56, "Rb–Br": 3.34}, "neighbours": {"Rb": "8 Br at 3.34 to 3.94 Å [2 more Br at 4.35 Å]", "Hg": "5 Br at 2.56 to 3.10 Å [1 more Br at 3.57 Å]", "V": "6 Br (2 at 2.48, 2 at 2.57 and 2 at 2.58 Å) [VBr₆ octahedron]", "Br1 and Br2": "1 V at 2.48 to 2.57 Å, 1 Hg at 2.84 to 3.10 Å and 1 Rb at 3.34 to 3.60 Å", "Br3": "1 Hg at 2.58 Å and 1 V at 2.58 Å (Hg–Br–V 94°)", "Br4": "2 Hg at 2.56 and 3.02 Å (95° apart) and 2 Rb at 3.54 and 3.94 Å"}, "shortest_distances_of_other_pairs_Å": {"Hg–V": 3.78}, "lowest_mixture_of_other_formulas": [{"formula": "HgBr2", "space_group": "Cmc2_1", "share_of_atoms": 0.5, "formation_energy_eV_per_atom": -0.542, "structure_is_from": "the Materials Project"}, {"formula": "Rb3V2Br9", "space_group": "P6_3/mmc", "share_of_atoms": 0.389, "formation_energy_eV_per_atom": -1.565, "structure_is_from": "the Materials Project"}, {"formula": "VBr3", "space_group": "R-3", "share_of_atoms": 0.111, "formation_energy_eV_per_atom": -1.164, "structure_is_by_analogy": true}], "energy_above_that_mixture_meV_per_atom": 42}, "structure": {"cell": {"a": 6.614, "b": 6.977, "c": 8.798, "alpha": 71.45, "beta": 81.66, "gamma": 83.19}, "sites": [["Rb", "1a", 0, 0, 0], ["Hg", "2i", 0.4972, 0.5393, 0.2227], ["V", "1g", 0, 0.5, 0.5], ["Br", "2i", 0.0714, 0.5223, 0.773], ["Br", "2i", 0.1719, 0.8171, 0.3613], ["Br", "2i", 0.3403, 0.2806, 0.4809], ["Br", "2i", 0.505, 0.7857, 0.9361]], "relaxed_in": "r²SCAN+rVV10", "before_relaxation": {"source": "a calculated one from the Alexandria database", "space_group": "P-1", "cell": {"a": 6.802, "b": 7.653, "c": 9.393, "alpha": 67.93, "beta": 83.6, "gamma": 85.65}, "sites": [["Rb", "1a", 0, 0, 0], ["Hg", "2i", 0.4696, 0.5279, 0.2152], ["V", "1g", 0, 0.5, 0.5], ["Br", "2i", 0.1221, 0.4767, 0.7574], ["Br", "2i", 0.204, 0.7818, 0.3569], ["Br", "2i", 0.2886, 0.2793, 0.4582], ["Br", "2i", 0.4666, 0.7777, 0.9368]]}}, "notes_on_the_results": {"notes": ["The crystal's relaxation moved far from the starting structure.", "Through its 5 Br, Hg shares edges with 1 Hg and 1 V, and a corner with 1 V. Through its 6 Br, V shares edges with 2 Hg, and corners with 2 Hg. That count leaves out Rb.", "The strongest bonds, judged by their lengths, form a three-dimensional network, which would be layers without the Hg–Br bonds of 3.02 Å or more.", "The formation energy is relative to bcc Rb, solid Hg, bcc V and solid Br₂."], "on_the_method": {"known_error": "On compounds with a large volume per atom in our tests, it missed measured formation enthalpies by 0.06 eV per atom and volumes by 1.7% on average. Its competing phases and elements may have used any of our builds. Put on one zero, their energies agreed within 0.13 meV per atom in nine of ten, but about one magnetic run in fifty ended in another state."}}, "run_times": {"relaxation_and_ground_state": ["The learned potential PET-OMat, first guess at the structure, which DFT may not use (12 atoms): 10 s on 4 vCPUs (AMD EPYC).", "r²SCAN+rVV10 single point, 21 runs (spin-polarised): from 12 s (12 atoms, 48 k-points, light settings) to 57 s (24 atoms, 32 k-points, light settings) on 16 vCPUs, summing to 8.2 min.", "r²SCAN+rVV10 single point (12 atoms, 36 k-points, light settings): 16 s on 4 vCPUs (Intel Xeon).", "r²SCAN+rVV10 relaxation, 5 runs (spin-polarised): from 30 s (12 atoms, 60 k-points, 2 steps) to 1.8 min (12 atoms, 48 k-points, 11 steps) on 16 vCPUs (Intel Xeon), summing to 5.4 min.", "r²SCAN+rVV10 single point with band energies, 4 runs (24 atoms, spin-polarised): from 43 s (24 k-points, bands at 12 k-points) to 3.0 min (60 k-points, bands at 118 k-points) on 16 vCPUs, summing to 6.1 min.", "r²SCAN+rVV10+SOC single point with band energies (24 atoms, 24 k-points, bands at 12 k-points): 1.7 min on 16 vCPUs (Intel Xeon).", "Together these used 5.7 vCPU-hours."]}}